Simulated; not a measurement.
{"formula": "CsPaPuO6", "space_group": "Imma", "property": "refractive index and optical absorption", "method": {"name": "r²SCAN by independent particles, moved to HSE06's gap, without excitons, local fields, phonons or spin–orbit coupling", "program": "dft", "known_error": "We have no test on magnets, and in our tests on 54 other crystals with direct gaps over 1.2 eV, it missed the refractive index measured below the gap by 3% on average."}, "notes": ["Spin–orbit coupling, which is left out, splits a partly filled f shell, and may change the gap and this spectrum markedly.", "The onsets share the error of HSE06's gap. We have no test on such magnets, and in our tests on four magnetic dioxides of actinides HSE06 missed the measured gap by 0.3 eV on average.", "The remaining notes are on the crystal's structure and ground state.", "Few compounds of Pa have been made, so a missing competing phase is likelier than usual.", "A partly filled 5f shell has several states in r²SCAN, and a calculation can end in one that is up to 0.1 eV per atom above the lowest, with another gap and another ranking of the magnetic orders.", "r²SCAN puts the filled 5f levels of plutonium too high and the empty ones too low, so the real gap may be much wider than r²SCAN's, as it was by 1.5 to 2 eV in our tests of three dioxides.", "r²SCAN can choose the wrong magnetic order, or give one to a crystal that really has none."], "caution": "Some of these results are doubtful; see the notes after them.", "values": {"refractive_index_at_long_wavelengths": 2.06, "electronic_permittivity": 4.26, "refractive_index_at_589_nm": 2.18, "refractive_index_at_589_nm_by_polarisation": {"along a": 2.3, "along b": 2.09, "along c": 2.15}, "birefringence_at_long_wavelengths": 0.109, "birefringence_at_589_nm": 0.209, "abbe_number": null, "onset_of_direct_absorption_at_1_per_μm_eV": 2.52, "onset_above_band_gap_eV": 0.21, "onset_of_direct_absorption_at_10_per_μm_eV": 3.23, "direct_absorption_at_589_nm_per_μm": 0, "efficiency_of_an_ideal_solar_cell_0.5_μm_thick_by_direct_absorption_percent": 10.8}, "structure": {"cell": {"a": 7.932, "b": 7.958, "c": 11.13}, "sites": [["Cs", "4e", 0, 0.25, 0.6183], ["Pa", "4a", 0, 0, 0], ["Pu", "4c", 0.25, 0.25, 0.25], ["O", "4e", 0, 0.25, 0.3109], ["O", "4e", 0, 0.25, 0.9297], ["O", "16j", 0.1983, 0.0663, 0.1277]], "relaxed_in": "r²SCAN", "starting_structure": "a calculated one from the Alexandria database"}, "ground_state": {"method": "r²SCAN", "program": "dft", "energy_above_hull_meV_per_atom": 54, "magnetic_order": "antiferromagnetic"}, "notes_on_the_results": {"notes": ["Every transition is moved up by 1.61 eV, which makes the least direct gap 2.33 eV, as in HSE06. That is also its band gap, to within 0.02 eV.", "The transition across r²SCAN's least direct gap is forbidden or nearly so: its Kane energy 2|p|²/m is under 0.01 eV. No transition at that point up to 3.0 eV higher has a mean Kane energy of 1 eV.", "Some polarisation reaches 1 per μm at 2.51 eV, and at 3.37 eV all of them do, a spread of 0.86 eV. By axis, it is first reached at 2.51 eV along a, 2.54 eV along b and 2.53 eV along c. In between, the strongest absorption falls back to 1.8 per μm, at 2.90 eV.", "Up to 9 eV, the mean ε₂, smoothed by 0.1 eV, has peaks of 0.53 at 2.6 eV, 2.3 at 3.8 eV and 3.9 at 6.3 eV.", "The mean index rises by 0.2910 from 656 to 486 nm, for an Abbe number of 4.1, which doesn't count, since the crystal absorbs at or near those wavelengths.", "Sunlight (AM1.5G) offers 8.8 mA/cm² above the band gap of 2.31 eV, of which a film 500 nm thick on a mirror, with no reflection at its front, absorbs 5.9. With only the radiative loss of a perfect absorber with that gap, a film's efficiency would be 10.8%. That is as uncertain as the absorption near the edge.", "The shift exceeds the gap that it corrects, so the strength of the absorption near the edge is uncertain. Where that absorption is strong, the index is uncertain too, even at long wavelengths. In a magnet one shift for all transitions is crude, and those within an ion's own shell, which colour many such crystals, are missing. Its magnetic order, with its orbitals, has less symmetry than the given structure, and so adds to any difference between polarisations. Domains, or warmth, would average that part out. With Pa and Pu, spin–orbit coupling could lower the edge by anything from almost nothing to about 1.2 eV, and no value from this spectrum is corrected for that. If p, d or f levels of Pa and Pu form a band edge, spin–orbit coupling mixes them, which can brighten a weak or forbidden transition, though not one that parity forbids, and can shrink the spread between polarisations. r²SCAN misplaces the f levels of Pa and Pu, so the transitions from or to them are unreliable.", "The order of its spins splits polarisations that the given structure makes alike, so the spread of the onsets is unsure, and the birefringence may owe something to that order.", "The remaining notes are on the crystal's structure and ground state.", "The ground state's moments on plutonium are the spins alone, without the orbital moments that spin–orbit coupling brings. The real moments on plutonium, and their order, may be quite different, or they may vanish.", "In its magnetic order, a distortion strains the crystal by up to 0.3% and shifts atoms by up to 0.07 Å, which is averaged out in the structure that is given.", "The ground state's band edges weren't searched for again with spin–orbit coupling, so its gap with that may be too wide."]}, "run_times": {"this_property": ["HSE06 single point with band energies, 2 runs (36 atoms, 15 k-points, bands at 6 k-points, spin-polarised): 11 to 23 min each on 32 vCPUs.", "PBEsol+U single point, 2 runs (36 atoms, 4 k-points, spin-polarised): 27 to 59 s each on 4 vCPUs.", "PBEsol+U search for the lowest filling of the orbitals (36 atoms, 4 k-points, spin-polarised, light settings): 3.0 min on 4 vCPUs (AMD EPYC).", "r²SCAN single point with independent-particle optics, 2 runs (36 atoms, 64 k-points, spin-polarised): 4.3 min (1 k-point for the optics, 146 empty bands) and 2.0 h (232 empty bands, k·p interpolation between the k-points) on 16 vCPUs (Intel Xeon).", "Together these used 52 vCPU-hours."]}}